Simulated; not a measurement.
{"formula": "Ta4Ni4Ir5", "space_group": "I4/m", "property": "magnetic ground state among collinear orders", "method": {"name": "r²SCAN", "program": "dft", "known_error": "On metals of V to Ni other than oxides and halides in our tests, it told rightly whether a magnet has a net moment or is an antiferromagnet in 82 of 96, made strong magnets' net moments 14% too large on average, and gave moments to 13 of 22 that have no magnetic order. Its competing phases and elements may have used any of our builds. Put on one zero, their energies agreed within 0.13 meV per atom in nine of ten, but about one magnetic run in fifty ended in another state."}, "notes": ["The moments are spins alone, and a site's is that within a sphere whose radius is about 0.4 of its atom's shortest bond.", "A label such as Ir2 counts that element's sites, in the structure's order.", "The values with spin–orbit coupling rest on a further run, with no atom moved and the spins started along c. All the others leave it out.", "Moments that are too large can reverse the polarisation's sign, as they do in iron.", "In our tests r²SCAN made most magnetic metals' net moments too large, a few by over half. A weak moment can be several times too large, and even a large one may not be real."], "caution": "Some of these results are doubtful; see the notes after them.", "values": {"magnetic_order": "ferromagnetic", "kind_of_order_is_decided_in_this_method": true, "net_moment_μB_per_formula_unit": 1.37, "magnetisation_T": 0.086, "site_moments_μB": {"Ni": 0.31, "Ir2": 0.05}, "spin_polarisation_at_fermi_level_percent": -1, "with_spin_orbit": {"sizes_of_spin_moments_μB": {"Ni": 0.31}, "net_spin_moment_μB_per_formula_unit": 1.38}, "without_it_on_the_same_k_points": {"sizes_of_spin_moments_μB": {"Ni": 0.31}, "net_spin_moment_μB_per_formula_unit": 1.35}, "list_of_orders": [{"order": "parallel spins", "energy_meV_per_magnetic_atom": 0}, {"order": "spins opposed in half of the Ni–Ni pairs at 4.78 Å", "energy_meV_per_magnetic_atom": 5.8}, {"order": "spins opposed in all of the Ni–Ni pairs at 4.78 Å (0.2 μB on Ni)", "energy_meV_per_magnetic_atom": 6.7}, {"order": "no moments", "energy_meV_per_magnetic_atom": 8.0}]}, "structure": {"cell": {"a": 9.806, "c": 3.856}, "sites": [["Ta", "8h", 0.1297, 0.242, 0], ["Ni", "8h", 0.0791, 0.6064, 0], ["Ir", "2a", 0, 0, 0], ["Ir", "8h", 0.3033, 0.4454, 0]], "relaxed_in": "r²SCAN", "starting_structure": "a calculated one from the Alexandria database"}, "ground_state": {"method": "r²SCAN", "program": "dft", "energy_above_hull_meV_per_atom": 76}, "notes_on_the_results": {"notes": ["By their coarse meshes of k-points, the list's energies can be several meV off.", "The polarisation is averaged over about 0.1 eV, and is negative since it favours the minority spin.", "DFT often gives a metal weak moments that the real one lacks, so this one's may not be real.", "This is the lowest state found from nine collinear starts. The list's distances and energies, per Ni, are from rougher runs with fewer k-points, on the structure relaxed from parallel spins. With the two compared states relaxed and with the full k-points, the best other state lies 5.3 meV per Ni higher."]}}